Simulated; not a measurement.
{"formula": "NaGaGe", "space_group": "P6_3/mmc", "property": "band gap", "method": {"name": "HSE06, without phonons or spin–orbit coupling, but for the values that name the coupling", "program": "dft", "known_error": "In our tests on 27 semiconductors to which it gave under 1 eV, HSE06 missed the measured gap by 0.2 eV on average."}, "notes": ["HSE06's band edges were sought on its k-mesh, at points where the ground state's bands lie at or near their edges, and where its own levels pointed to a narrower gap. So a place that symmetry doesn't fix is usually taken from those bands, and is only rough.", "In our tests on 16 gaps under 4 eV, HSE06 with the coupling was 0.2 eV narrower than measured on average, and it can be 1 eV narrower in an ionic crystal.", "Coordinates of k are in the reciprocal axes of the conventional cell."], "caution": "The crystal's structure or ground state is in some doubt; see the notes after the results.", "values": {"band_gap_eV": 0.71, "gap_type": "indirect", "valence_top_at": "near k = (0.3, 0.24, 0)", "conduction_bottom_at": "near k = (0.5, 0, 0.22)", "least_direct_gap_eV": 0.99, "least_direct_gap_at": "near k = (0.5, 0, 0.17)", "band_gap_with_spin_orbit_eV": 0.62}, "structure": {"cell": {"a": 4.163, "c": 9.358}, "sites": [["Na", "2a", 0, 0, 0], ["Ga", "2c", "1/3", "2/3", 0.25], ["Ge", "2d", "1/3", "2/3", 0.75]], "relaxed_in": "r²SCAN", "starting_structure": "a calculated one from the Alexandria database"}, "ground_state": {"method": "r²SCAN", "program": "dft", "energy_above_hull_meV_per_atom": 6, "band_gap_eV": 0.51, "magnetic_order": "none"}, "notes_on_the_results": {"notes": ["The gap with spin–orbit coupling is HSE06's, less the 0.09 eV that the coupling takes from the gap in r²SCAN on this structure.", "The remaining notes are on the crystal's structure and ground state.", "The crystal lies 6 meV per atom above another structure of this formula, one from Alexandria in space group Pnma."]}, "run_times": {"this_property": ["HSE06 single point with band energies (6 atoms, 147 k-points, bands at 8 k-points): 33 s on 16 vCPUs (Intel Xeon).", "r²SCAN+SOC single point with band energies (6 atoms, 147 k-points, with a search for the band edges over many further k-points): 9 s on 16 vCPUs (Intel Xeon).", "Together these used 11 vCPU-minutes.", "Of these, the runs added for a study of the band edges with spin–orbit coupling (methods run: r²SCAN+SOC) used 2.4 vCPU-minutes.", "A calculation may also rest on runs that weren't added for it."]}}